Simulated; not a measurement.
{"formula": "BaBiAlS4", "space_group": "P2_1/m", "property": "spin–orbit splittings at the band edges", "method": {"name": "r²SCAN with spin–orbit coupling", "program": "dft", "known_error": "In our tests on 11 semiconductors with no atom heavier than tellurium, r²SCAN's split-off energies were typically 5% under the measured ones (in Carrier and Wei, arXiv:cond-mat/0403409), while its gaps are usually too narrow, and its spin splittings have had only one test against measurement (Sakano et al., arXiv:1205.3005)."}, "notes": ["The bands, and so the gap, were made self-consistent with spin–orbit coupling, with no atom moved.", "The crystal has an inversion, which with time reversal keeps every level twofold, so no band's spins are split.", "Coordinates of k are in the reciprocal axes of the conventional cell.", "The remaining notes are on the crystal's structure and ground state.", "Without spin–orbit coupling, the gap in r²SCAN+rVV10 of a compound of Pb, Bi or Po can be far wider than the real one, as it is in PbTe and Bi₂Te₃.", "With spin–orbit coupling a gap in r²SCAN+rVV10 is usually too narrow, so it needn't be nearer the real one than the gap without."], "structure": {"cell": {"a": 6.646, "b": 6.741, "c": 8.441, "beta": 108.15}, "sites": [["Ba", "2e", 0.2356, 0.25, 0.4417], ["Bi", "2e", 0.2744, 0.25, 0.9698], ["Al", "2e", 0.7321, 0.25, 0.8178], ["S", "2e", 0.9217, 0.25, 0.644], ["S", "2e", 0.9395, 0.25, 0.0824], ["S", "4f", 0.4943, 0.0055, 0.2277]], "relaxed_in": "r²SCAN+rVV10", "starting_structure": "a calculated one from the Alexandria database"}, "values": {"r²SCAN_gap_without_the_coupling_eV": 2.29, "r²SCAN_gap_with_the_coupling_eV": 1.87, "valence_top_at": "Γ", "conduction_bottom_at": "near k = (0, 0.29, 0.5)", "valence_spin_splitting_meV": 0, "valence_spin_splitting_coefficient_α_eV_Å": 0, "conduction_spin_splitting_meV": 0, "conduction_spin_splitting_coefficient_α_eV_Å": 0}, "ground_state": {"method": "r²SCAN+rVV10", "program": "dft", "energy_above_hull_meV_per_atom": 58, "magnetic_order": "none"}, "notes_on_the_results": {"notes": ["Without the coupling, neither edge is a threefold level that lies clear of the other bands, so no split-off energy is given."]}, "run_times": {"this_property": ["r²SCAN single point (14 atoms, 24 k-points): 10 s on 4 vCPUs (AMD EPYC).", "r²SCAN single point (14 atoms, 120 k-points): 9 s on 16 vCPUs (AMD EPYC).", "r²SCAN single point with band energies, 2 runs (14 atoms, 24 k-points): 7 s (bands at 47 k-points) and 12 s (bands at 85 k-points) on 16 vCPUs (AMD EPYC).", "r²SCAN single point with band energies (14 atoms, 24 k-points, bands at 34 k-points): 22 s on 4 vCPUs (AMD EPYC).", "r²SCAN+SOC single point with band energies (14 atoms, 24 k-points, with a search for the band edges over many further k-points): 15 s on 16 vCPUs (AMD EPYC).", "Together these used 14 vCPU-minutes."]}}